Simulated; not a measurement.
{"formula": "LuNiBi", "space_group": "F-43m", "property": "Seebeck coefficient against doping and temperature", "of": {"carriers": "electrons"}, "method": {"name": "Boltzmann equation at a constant relaxation time, on HSE06's bands with spin–orbit coupling, as our own script fitted them to its levels and r²SCAN's", "program": "The DFT code and BoltzTraP2 26.3.1", "known_error": "In our tests on five undoped semimetals at 300 K, it had the wrong sign in two, and missed the measured coefficients by 8 to 79 μV/K, while it gave another, Fe₂VAl, a false gap of about 1 eV. In later tests with the DFT code on ScAs and WSi₂, whose bands overlap by over 1 eV, it had the right signs, and missed their small coefficients by up to 7 μV/K. In our tests on 16 doped crystals with gaps under 1 eV in r²SCAN, it missed 66 measured coefficients by 20 μV/K in the median, and nine in ten by under 70."}, "notes": ["BoltzTraP2 interpolated the bands from 213 k-points that symmetry leaves distinct, and misses further points near the edges by about 2 meV.", "Each mass is that of one parabolic band with as many electrons and the same conductivity or Seebeck coefficient. Those are of the electrons alone, and count the undoped crystal's own among them.", "While one sign of carrier conducts, the coefficient depends on how the relaxation time changes with energy, and not on its length. The second set of values has scattering in proportion to the density of states, which in doped crystals missed measurements by more, nearly always falling short, and sometimes had the wrong sign.", "The highest power factor is sought among the dopings of 10¹⁷ to 10²¹ per cm³ that give the coefficient the carriers' own sign, and leave the Fermi level within 0.5 eV of the gap.", "Doping only moves the Fermi level in the static crystal's bands, which is crude at 10²¹ per cm³. Phonon drag and polarons are left out, and whether the crystal can be so doped or so heated isn't calculated.", "The remaining notes are on the crystal's structure and ground state.", "Without spin–orbit coupling, the gap in r²SCAN of a compound of Pb, Bi or Po can be far wider than the real one, as it is in PbTe and Bi₂Te₃."], "caution": "Some of these results are doubtful; see the notes after them.", "values": {"net_doping_per_cm3": [1e+18, 1e+19, 1e+20, 1e+21], "seebeck_coefficient_microvolt_per_K": {"300 K": [-32, -219, -184, -43], "600 K": [-23, -62, -206, -84], "900 K": [-28, -44, -156, -118]}, "seebeck_coefficient_with_scattering_by_density_of_states_microvolt_per_K": {"300 K": [170, 87, -149, -29], "600 K": [117, 111, -38, -60], "900 K": [94, 91, 39, -82]}, "conductivity_over_relaxation_time_1e18_per_ohm_m_s": {"300 K": [0.65, 0.83, 5.8, 60], "600 K": [3.5, 3.5, 6.8, 59], "900 K": [7.8, 7.8, 9.7, 59]}, "undoped_seebeck_coefficient_microvolt_per_K": {"300 K": -3, "600 K": -19, "900 K": -26}, "undoped_seebeck_coefficient_with_scattering_by_density_of_states_microvolt_per_K": {"300 K": 173, "600 K": 118, "900 K": 94}, "undoped_conductivity_over_relaxation_time_1e18_per_ohm_m_s": {"300 K": 0.66, "600 K": 3.5, "900 K": 7.8}, "undoped_carriers_of_each_sign_per_cm3": {"300 K": 4.4e+18, "600 K": 2.4e+19, "900 K": 5.5e+19}, "fermi_level_above_the_conduction_band_bottom_eV": {"300 K": [-0.07, -0.05, 0.02, 0.21], "600 K": [-0.11, -0.1, -0.02, 0.2], "900 K": [-0.13, -0.13, -0.06, 0.19]}, "conductivity_mass_in_electron_masses": {"300 K": [0.51, 0.51, 0.49, 0.47], "600 K": [0.48, 0.48, 0.48, 0.47], "900 K": [0.48, 0.48, 0.48, 0.48]}, "seebeck_mass_in_electron_masses": {"300 K": [1.9, 1.9, 1.8, 1.4], "600 K": [1.7, 1.7, 1.7, 1.5], "900 K": [1.6, 1.6, 1.6, 1.5]}, "highest_power_factor_over_relaxation_time_1e10_W_per_m_K2_s": {"300 K": 21, "600 K": 49, "900 K": 82}, "doping_at_that_power_factor_per_cm3": {"300 K": 2e+20, "600 K": 4e+20, "900 K": 8e+20}, "seebeck_coefficient_at_that_power_factor_microvolt_per_K": {"300 K": -146, "600 K": -138, "900 K": -130}, "gap_of_these_bands_eV": 0.09}, "structure": {"cell": {"a": 6.352}, "sites": [["Lu", "4a", 0, 0, 0], ["Ni", "4c", 0.25, 0.25, 0.25], ["Bi", "4b", 0.5, 0.5, 0.5]], "relaxed_in": "r²SCAN", "starting_structure": "a calculated one from the Materials Project"}, "ground_state": {"method": "r²SCAN", "program": "dft", "energy_above_hull_meV_per_atom": 0, "magnetic_order": "none"}, "notes_on_the_results": {"notes": ["The bands are r²SCAN's, corrected by a fit to HSE06's own levels at 49 k-points. Near the edges the fit misses a point that is left out of it by about 5 meV, on average.", "The bands have a gap of 0.09 eV, against a gap of 0.15 eV in r²SCAN with spin–orbit coupling. A narrow gap or an overlap can change much with the method, and these results with it.", "Within 0.3 eV of their bottom, the conduction bands have minima at X (3 valleys). Valleys with a barrier of under 15 meV between them count as one.", "The undoped crystal's own electrons and holes change the coefficient by 10 μV/K or more up to 10¹⁹ per cm³ at 300 K, up to 10²⁰ at 600 K and up to 10²⁰ at 900 K, and the second set's often at heavier doping and lower temperature too. Those values hang on the gap, and on giving electrons and holes the same relaxation time.", "The undoped values hang on the gap, and the coefficient above all on the assumption that electrons and holes have the same relaxation time. At 300, 600 and 900 K the two sets disagree even in its sign, so the bands alone don't settle it."]}, "run_times": {"this_property": ["r²SCAN+SOC single point with band energies, 6 runs (3 atoms, 7×7×7 k-mesh): from 12 s (bands at 10 k-points) to 37 s (bands at 98 k-points) on 4 vCPUs (Intel Xeon), summing to 2.4 min.", "Gaussian-process model of a hybrid's correction to the bands, 3 runs: 1 to 2 s each on 4 vCPUs (AMD EPYC), summing to 5 s.", "HSE06+SOC single point with band energies, 2 runs (3 atoms, 5×5×5 k-mesh, light settings): 67 s (bands at 17 k-points) and 71 s (bands at 22 k-points) on 16 vCPUs (Intel Xeon).", "BoltzTraP2, band interpolation and Boltzmann transport (3 atoms, 10 bands, 213 irreducible k-points): 28 s on 4 vCPUs (AMD EPYC).", "BoltzTraP2, band interpolation and search for valleys (3 atoms, 10 bands, 213 irreducible k-points): 28 s on 4 vCPUs (AMD EPYC).", "Together these used 51 vCPU-minutes."]}}